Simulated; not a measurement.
{"formula": "Sr2YCu2NiO7", "space_group": "Ima2", "property": "magnetic ground state among collinear orders", "method": {"name": "r²SCAN+U (U = 2.4 eV on Ni)", "program": "dft", "known_error": "On oxides and halides with a U in our tests, it told rightly whether a magnet has a net moment or is an antiferromagnet in 158 of 184, missed measured ordered moments by 0.3 μB on average, and gave an order to 10 of 11 that really have none. Its competing phases and elements may have used any of our builds. Put on one zero, their energies agreed within 0.13 meV per atom in nine of ten, but about one magnetic run in fifty ended in another state."}, "notes": ["The moments are spins alone, and a site's is that within a sphere whose radius is about 0.4 of its atom's shortest bond.", "A label such as O4 counts that element's sites, in the structure's order.", "r²SCAN binds monovalent Cu in oxides too weakly against divalent Cu and the metal, by about 0.1 eV for each Cu atom in our test against measurement. So it makes Cu₂O unstable against CuO and Cu, though the real one is stable."], "caution": "Some of these results are doubtful; see the notes after them.", "structure": {"cell": {"a": 22.705, "b": 5.45, "c": 5.381}, "sites": [["Sr", "8c", 0.152, 0.0104, 0], ["Y", "4a", 0, 0, 0.0021], ["Cu", "8c", 0.0735, 0.5, 0.0026], ["Ni", "4b", 0.25, 0.5685, 0.9578], ["O", "4b", 0.25, 0.6193, 0.6116], ["O", "8c", 0.0621, 0.247, 0.2499], ["O", "8c", 0.0651, 0.7481, 0.2548], ["O", "8c", 0.1742, 0.0379, 0.5199]], "relaxed_in": "r²SCAN+U (U = 2.4 eV on Ni)", "starting_structure": "a calculated one from the Alexandria database"}, "values": {"magnetic_order": "antiferromagnetic", "kind_of_order_is_decided_in_this_method": true, "net_moment_μB_per_formula_unit": 0.0, "site_moments_μB": {"Cu": [0.53, -0.53], "Ni": [1.81, -1.81], "O4": [0.23, -0.23]}, "list_of_orders": [{"order": "the ground state's order (spins opposed in all of the Ni–Ni pairs at 3.31 Å and all at 11.43 Å)", "energy_meV_per_magnetic_atom": -56}, {"order": "spins opposed in all of the Ni–Ni pairs at 3.31 Å and none at 11.43 Å", "energy_meV_per_magnetic_atom": -52}, {"order": "parallel spins on Ni with Cu opposed", "energy_meV_per_magnetic_atom": -38}, {"order": "spins opposed in half of the Ni–Ni pairs at 3.31 Å and all at 11.43 Å (0.1 μB on Cu)", "energy_meV_per_magnetic_atom": -5.4}, {"order": "parallel spins (0.2 μB on Cu)", "energy_meV_per_magnetic_atom": 0}]}, "ground_state": {"method": "r²SCAN+U", "program": "dft", "energy_above_hull_meV_per_atom": 60}, "notes_on_the_results": {"notes": ["By their coarse meshes of k-points, the list's energies can be several meV off.", "Spins are opposed in all of the Cu–Cu pairs at 3.34 Å and in all of the Ni–Ni pairs at 3.34 Å. The pairs that O bridges at over 140° are Cu–O–Cu at 3.83 Å (165 to 169°), all opposed; and Cu–O–Ni at 4.03 Å (153°), all parallel.", "This is the lowest state found from 23 collinear starts. The list's distances and energies, per Cu or Ni atom, are from rougher runs with fewer k-points, on the structure relaxed from parallel spins. With the two compared states relaxed and with the full k-points, this state lies 20 meV per Cu or Ni atom below the state whose large Ni spins are parallel. The list leaves out further states, from −44 up. In the list, the states at −52, −5.4 and 0 are metals.", "The electrons with a U may settle in several states, and this is the lowest that a search found in this cell.", "The crystal has moments on Cu, which has no U, and in our tests on such compounds the gap in r²SCAN+U was typically a third of HSE06's."]}}